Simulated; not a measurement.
{"formula": "Zr4TiTe8", "space_group": "R-3m", "property": "magnetic ground state among collinear orders", "method": {"name": "r²SCAN+rVV10", "program": "dft", "known_error": "On metals with no moment on V to Ni or in an f shell in our tests, it told rightly whether a magnet has a net moment or is an antiferromagnet in 4 of 7, gave moments to 7 of 18 that have no magnetic order, and made weak magnets' moments several times too large. Its competing phases and elements may have used any of our builds. Put on one zero, their energies agreed within 0.13 meV per atom in nine of ten, but about one magnetic run in fifty ended in another state."}, "notes": ["The moments are spins alone, and a site's is that within a sphere whose radius is about 0.4 of its atom's shortest bond.", "The values with spin–orbit coupling rest on a further run, with no atom moved and the spins started along c. All the others leave it out.", "r²SCAN+rVV10 can give a metal moments that are too large, or that the real one lacks, and can choose the wrong order."], "caution": "Some of these results are doubtful; see the notes after them.", "structure": {"cell": {"a": 7.971, "c": 20.267}, "sites": [["Zr", "3a", 0, 0, 0], ["Zr", "9e", 0.5, 0, 0], ["Ti", "3b", 0, 0, 0.5], ["Te", "6c", 0, 0, 0.2467], ["Te", "18h", 0.1639, 0.8361, 0.0885]], "relaxed_in": "r²SCAN+rVV10", "starting_structure": "a calculated one from the Alexandria database"}, "values": {"magnetic_order": "antiferromagnetic", "kind_of_order_is_decided_in_this_method": true, "net_moment_μB_per_formula_unit": 0.0, "site_moments_μB": {"Ti": [1.2, -1.2]}, "with_spin_orbit": {"sizes_of_spin_moments_μB": {"Ti": 1.24}}, "without_it_on_the_same_k_points": {"sizes_of_spin_moments_μB": {"Ti": 1.23}}, "list_of_orders": [{"order": "the ground state's order (spins opposed in none of the Ti–Ti pairs at 7.97 Å and all at 8.17 Å)", "energy_meV_per_magnetic_atom": -24}, {"order": "spins opposed in 2/3 of the Ti–Ti pairs at 7.97 Å and 2/3 at 8.17 Å", "energy_meV_per_magnetic_atom": -9.6}, {"order": "parallel spins", "energy_meV_per_magnetic_atom": 0}, {"order": "spins opposed in 2/3 of the Ti–Ti pairs at 7.97 Å and 1/3 at 8.17 Å", "energy_meV_per_magnetic_atom": 12.8}]}, "ground_state": {"method": "r²SCAN+rVV10", "program": "dft", "energy_above_hull_meV_per_atom": 53}, "notes_on_the_results": {"notes": ["By their coarse meshes of k-points, the list's energies can be several meV off.", "The crystal lies 53 meV per atom above another structure of this formula, one built by analogy with a form of LiZr₄Te₈, in space group C2/m.", "Spins are parallel out to 7.97 Å, and opposed in all of the Ti–Ti pairs at 8.17 Å and in all at 11.42 Å. The spins form alternating (001) layers, 6.8 Å apart.", "This is the lowest state found from seven collinear starts. The list's distances and energies, per Ti, are from rougher runs with fewer k-points, on the structure to which parallel spins first relaxed. With the full k-points, and relaxed only where that promised a gain, this state lies 23 meV per Ti below parallel spins. Relaxing this order promised next to no gain, so its structure is the one to which the parallel start relaxed. The list leaves out the state without moments, which lies at +159.", "Parallel spins gain 6.2 meV per Ti on leaving the crystal's symmetry, under which the electrons share a degenerate level's orbitals equally. That comes from filling some of those orbitals rather than others, together with the distortion, and mostly from the filling if the atoms hardly move. The comparison of the orders allows for it."]}}